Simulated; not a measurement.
{"formula": "CsPbI3", "space_group": "Pnma", "property": "relaxed structure and ground state", "method": {"name": "PBEsol", "program": "dft", "in_general": "The crystal is relaxed with density functional theory in a plane-wave PAW code, using PBEsol, a GGA functional, with spin. DFT starts from a learned potential's guess (PET-MAD or PET-OMat) where that lies near the starting structure, and from the starting structure too where the guess goes far. A few collinear magnetic orders are tried wherever a moment survives, and the relaxation keeps the starting symmetry unless such an order lowers it. All this is at 0 K, for perfectly ordered crystals, without zero-point energy, spin–orbit coupling, a Hubbard U or long-range dispersion forces.", "caveats": ["Spin–orbit coupling, which is left out, may narrow this gap. In our tests on 186 insulators with lead, pooled over methods from PBE and r²SCAN to hybrids and G₀W₀, it took 0.3 eV off the gap in the median, and up to 1.4.", "Two forms have this group. This is the yellow one, and the black perovskite is calculated apart."]}, "values": {"volume_Å3_per_atom": 43.72, "density_g_per_cm3": 5.48, "formation_energy_eV_per_atom": -1.016, "band_gap_eV": 2.38, "least_direct_gap_eV": 2.42, "magnetic_order": "none"}, "structure": {"cell": {"a": 10.41, "b": 4.758, "c": 17.652}, "sites": [["Cs", "4c", 0.081, 0.25, 0.1722], ["Pb", "4c", 0.3387, 0.25, 0.9395], ["I", "4c", 0.2013, 0.25, 0.7851], ["I", "4c", 0.34, 0.25, 0.5013], ["I", "4c", 0.4676, 0.25, 0.1125]], "relaxed_in": "PBEsol", "starting_structure": "a measured one from the Crystallography Open Database", "before_relaxation": {"space_group": "Pnma", "cell": {"a": 10.45, "b": 4.796, "c": 17.76}, "sites": [["Cs", "4c", 0.0843, 0.25, 0.1709], ["Pb", "4c", 0.3397, 0.25, 0.938], ["I", "4c", 0.2009, 0.25, 0.7872], ["I", "4c", 0.3367, 0.25, 0.5016], ["I", "4c", 0.4681, 0.25, 0.1145]]}}, "measured": ["Measured at 295 K: a = 10.450 Å, b = 4.796 Å and c = 17.760 Å (Straus et al., Journal of the American Chemical Society, 2019; COD 4127358). The relaxed volume is 1.8% smaller. In the measured cell, the relaxed fractional coordinates put every atom within 0.05 Å of its measured place."], "notes_on_the_results": {"notes": ["Relaxed CsPbI₃: space group Pnma, 20 atoms in the primitive cell, 43.72 Å³ per atom, 5.48 g/cm³", "Neighbours: Cs has 9 I at 3.84 to 4.16 Å. Pb has 6 I at 3.08 to 3.34 Å [PbI₆ octahedron, angles 85 to 96°]. I1 has 1 Pb at 3.08 Å and 4 Cs (2 at 3.84 and 2 at 3.86 Å). I2 has 2 Pb at 3.21 Å (96° apart) and 3 Cs (2 at 3.93 and 1 at 3.96 Å). I3 has 3 Pb (2 at 3.25 and 1 at 3.34 Å) and 2 Cs at 3.98 and 4.16 Å.", "Formation energy: −1.016 eV per atom, from bcc Cs (space group Im-3m), fcc Pb (space group Fm-3m) and solid I₂ (space group Cmce).", "Magnetism: no moments survive from a start with parallel spins.", "Band gap (PBEsol): 2.38 eV, indirect, from a point near k = (0, 0.17, 0) to the zone-boundary point k = (0.5, 0, 0.5). The least direct gap is 2.42 eV, at a point near k = (0.43, 0, 0). Spin–orbit coupling, which is left out, may narrow this gap. In our tests on 186 insulators with lead, pooled over methods from PBE and r²SCAN to hybrids and G₀W₀, it took 0.3 eV off the gap in the median, and up to 1.4. Here k is in the reciprocal axes of the conventional cell."]}, "run_times": {"this_calculation": ["PBEsol single point (20 atoms, 12 k-points, spin-polarised): 47 s on 4 vCPUs (AMD EPYC).", "PBEsol relaxation (20 atoms, 12 k-points, 7 steps): 52 s on 4 vCPUs (AMD EPYC).", "PBEsol relaxation (20 atoms, 48 k-points, 2 steps): 9 s on 16 vCPUs (AMD EPYC).", "PBEsol single point with band energies, 2 runs (20 atoms, 12 k-points): 19 s (bands at 24 k-points) and 26 s (bands at 37 k-points) on 16 vCPUs (AMD EPYC).", "PBEsol single point with band energies (20 atoms, 12 k-points, bands at 14 k-points): 26 s on 4 vCPUs (AMD EPYC).", "Together these used 23 vCPU-minutes."]}}